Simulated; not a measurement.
{"formula": "Ta3Cr", "space_group": "P4/mmm", "property": "magnetic ground state among collinear orders", "method": {"name": "r²SCAN", "program": "dft", "known_error": "On metals of V to Ni other than oxides and halides in our tests, it told rightly whether a magnet has a net moment or is an antiferromagnet in 82 of 96, made strong magnets' net moments 14% too large on average, and gave moments to 13 of 22 that have no magnetic order. Its competing phases and elements may have used any of our builds. Put on one zero, their energies agreed within 0.13 meV per atom in nine of ten, but about one magnetic run in fifty ended in another state."}, "notes": ["The moments are spins alone, and a site's is that within a sphere whose radius is about 0.4 of its atom's shortest bond.", "A label such as Ta2 counts that element's sites, in the structure's order.", "The values with spin–orbit coupling rest on a further run, with no atom moved and the spins started along c. All the others leave it out.", "r²SCAN puts the magnetic metals Cr, Fe and Co too low in energy beside many of their compounds, so one that has been made can seem unstable, most of all where that element is among its competing phases.", "Plain r²SCAN's moments in the antiferromagnetic metals that we tested were about right where the measured ones are large, but 1 to 2 μB too high where those are about 2 μB or less. Plain r²SCAN also gives moments, small or large, to many metals that have no magnetic order."], "caution": "Some of these results are doubtful; see the notes after them.", "values": {"magnetic_order": "antiferromagnetic", "kind_of_order_is_decided_in_this_method": false, "net_moment_μB_per_formula_unit": 0.0, "site_moments_μB": {"Ta2": [0.09, -0.09], "Cr": [0.78, -0.78]}, "with_spin_orbit": {"sizes_of_spin_moments_μB": {"Cr": 0.75}}, "without_it_on_the_same_k_points": {"sizes_of_spin_moments_μB": {"Cr": 0.74}}, "list_of_orders": [{"order": "parallel spins", "energy_meV_per_magnetic_atom": 0}, {"order": "the ground state's order (spins opposed in none of the Cr–Cr pairs at 3.16 Å and all at 6.60 Å)", "energy_meV_per_magnetic_atom": 0.5}, {"order": "spins opposed in 1/4 of the Cr–Cr pairs at 3.16 Å and none at 6.60 Å (0.6 μB on Cr)", "energy_meV_per_magnetic_atom": 13.7}, {"order": "spins opposed in half of the Cr–Cr pairs at 3.16 Å and none at 6.60 Å (0.4 μB on Cr)", "energy_meV_per_magnetic_atom": 18.1}]}, "structure": {"cell": {"a": 3.168, "c": 6.561}, "sites": [["Ta", "1a", 0, 0, 0], ["Ta", "2h", 0.5, 0.5, 0.2705], ["Cr", "1b", 0, 0, 0.5]], "relaxed_in": "r²SCAN", "starting_structure": "a calculated one from the Alexandria database"}, "ground_state": {"method": "r²SCAN", "program": "dft", "energy_above_hull_meV_per_atom": 81}, "notes_on_the_results": {"notes": ["By their coarse meshes of k-points, the list's energies can be several meV off.", "The magnetic order is undecided, since the lowest states are too close to rank with confidence. One of them has a net moment of 0.6 μB per formula unit, and the values are for another. Spins are parallel out to 6.34 Å, and opposed in all of the Cr–Cr pairs at 6.56 Å and in none at 7.08 Å. The spins form alternating (001) layers, 6.6 Å apart.", "This is the lowest state found from 13 collinear starts. The list's distances and energies, per Cr, are from rougher runs with fewer k-points, on the structure relaxed from parallel spins. With the two compared states relaxed and with the full k-points, this state lies 0.5 meV per Cr below parallel spins. The list leaves out further states, from +18.8 up."]}}